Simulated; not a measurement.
{"formula": "BaAlGe", "space_group": "P-6m2", "property": "Bader charges", "method": {"name": "r²SCAN, with Bader's analysis of the density", "program": "our DFT code", "known_error": "In our tests on over 100 crystals, our DFT code's and VASP's mean charges of an element differed by 0.01 e in the median, and by about 0.3 e at most, in perchlorates, where our DFT code's match a calculation with all the electrons."}, "notes": ["A Bader charge is not an oxidation state: in a salt it's usually smaller, and in an alloy it also counts how the atoms share the space.", "Our own script averages the atoms' charges, and gives any maximum of the density on a bond between two like atoms of a non-metal or metalloid to those atoms.", "Electrons between the atoms, as in an electride, count as an atom's unless the density has a maximum there."], "structure": {"cell": {"a": 4.352, "c": 5.207}, "sites": [["Ba", "1a", 0, 0, 0], ["Al", "1d", "1/3", "2/3", 0.5], ["Ge", "1f", "2/3", "1/3", 0.5]], "relaxed_in": "r²SCAN", "starting_structure": "a calculated one from the Materials Project"}, "values": {"mean_charges_e": {"Ba": 1.16, "Al": 1.02, "Ge": -2.19}, "mean_basin_volumes_Å3": {"Ba": 29.6, "Al": 17.0, "Ge": 38.7}}, "ground_state": {"method": "r²SCAN", "program": "our DFT code", "energy_above_hull_meV_per_atom": 0, "magnetic_order": "none"}, "run_times": {"this_property": ["Our DFT code, r²SCAN single point with Bader charges (3 atoms, 2,925 k-points): 8 s on 4 vCPUs (AMD EPYC)."]}}